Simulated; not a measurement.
{"fragment": "SiH3SiH2SiH2", "formula": "Si3H7", "covered_by": "Cl*, 8 in the cell, or 6.9 a nm²", "face": "NiSi(111)", "about": "Part of a network of reactions for the thermal atomic layer deposition of NiSi on itself. The slab was cut from the crystal at rev-vdW-DF2's lattice (a = 5.156, b = 3.364, c = 5.600 Å), and is 8.2 Å thick, with its lowest 57% of atoms held and Ni and Si outermost. In rev-vdW-DF2 it had the lowest surface energy, by only 1 to 3%, of 39 endings of 9 low-index faces that aren't polar, each in its smallest cell, at chemical potentials midway between those of the film's equilibria with its two neighbouring solids. In rev-vdW-DF2's tests of this slab with Cl, CO and an adatom, a finer k-mesh than the energies' moved an energy of adsorption by up to 0.01 eV (0.8%), a wider cell (where the site was the same) by 0.009 eV (0.7%), and more held layers by 0.03 eV (2.3%), where the percentages are of those energies' mean size.", "method": "Plane-wave PAW DFT in our DFT code. rev-vdW-DF2 made the structures and vibrations, from starts that learned potentials proposed, and r²SCAN+rVV10, optB88-vdW and RPBE are single points on those structures. optB88-vdW is close kin to rev-vdW-DF2, so their agreement shows little. RPBE has no dispersion, so it binds large fragments too weakly, to the slab and to each other. A star marks what is adsorbed. Energies are electronic, with no zero-point energy unless they say so. PET-MAD ran with D3 dispersion. The slab is Ni42Si48, with its lowest 51 atoms held, in a cell of 1.16 nm² by 27.5 Å, with a dipole correction. Its k-mesh is 2×2 shifted for structures and 3×3 shifted for energies, which are extrapolated from a Gaussian smearing of 0.2 eV. Each energy had a search for lower electronic states. rev-vdW-DF2's also tested for a magnet, and the other methods have spin only where it found one. In a bond or a structure the slab's atoms are marked (s) and the layer's (l), and z is from the slab's highest atom under the layer alone. Atoms count as bonded within 1.22 times the sum of their covalent radii plus 0.1 Å, and hollows of different stacking aren't told apart. Wavenumbers are with the slab held still, so by the reduced mass the stretch of a bond to one of its atoms is too low, by up to about half where that atom is much the lighter. The layer is held still too, so the stretch of a heavy atom's bond to one of its light atoms can be several times too low. The layer's copies are spectators, and whatever the equation names is added to them. Every structure has that same count, which stay whole on the slab but are arranged anew, and its energy is taken against the layer alone, as its own search arranged it, which needn't be the lowest way. What is added can squeeze the spectators into the rest of a small cell, which can cost more than on a wide face at this coverage. Only a metal atom that is added, bare or in a complex, may bond to spectators, and not if one of its ligands is their like. Any other bond to one counts as another species, and so as another step. Whether such a layer would form, or last at a process's temperature, isn't tested here.", "the_layer_alone_in_rev-vdW-DF2": {"copies_by_their_bonds": {"Cl to 1 Si": 6, "Cl to 1 Ni and 1 Si": 2}}, "known_errors": ["Against 9 binding energies of H, O and small molecules on Ru, Rh and Ir, derived from measurements, the mean absolute error was 0.33 eV (29% of the mean size) in rev-vdW-DF2, 0.49 (43%) in r²SCAN+rVV10, 0.33 (29%) in optB88-vdW and 0.29 (25%) in RPBE. In rev-vdW-DF2, all of them were too strong. RPBE's error is mostly that of NH₃ and two alkanes, which it binds too weakly or not at all. In rev-vdW-DF2, 7 differences between them of over 0.2 eV (0.61 on average) were 25% off, and 100% had the right sign. So rev-vdW-DF2 missed our pass mark (0.2 eV and 25%, with differences under 50% off and 85% right in sign). Trends between faces are barely tested. No measured case had a halogen, a precursor or a large ligand, or was on Mo or a compound.", "That check is of clean faces. Among spectators only two values were checked, water's binding among O on Ru and CO's barrier to burning among O on Rh (with 0.44 of a layer, against the measured 0.5), and the mean absolute error was 0.18 eV (20% of the mean size) in rev-vdW-DF2, 0.33 (37%) in r²SCAN+rVV10, 0.18 (21%) in optB88-vdW and 0.27 (30%) in RPBE. These are too few for a pass.", "A lower arrangement may exist. A fragment that is no step's reactant has seldom had such a start.", "Of 161 random states and tops on covered faces, a search twice as long from another seed found one lower by over 0.1 eV for 29 (18%), by 1.12 eV at most, and only a higher one for 25. It found one for 1 of the 2 that had none.", "In 14 random cases with no spin in the narrower cells, VASP's r²SCAN+rVV10 gave the saddles' heights over their two ends within 0.008 eV of this program's on average (1.0% of their mean size), and 0.04 eV at worst."], "search": "The learned potential PET-MAD relaxed 62 starts, and then 32 changes to the lowest. Some were set aside, as it bonded to a spectator (9 starts); a spectator rose out of contact with the slab (5 starts); it broke up (1 start). Another learned potential relaxed the lowest again. DFT relaxed 3 of the proposed structures.", "reaction": "3 SiH4(g) → SiH3SiH2SiH2* + 2.5 H2(g)", "its_energy_eV": {"covered": {"rev-vdW-DF2": -0.58, "r²SCAN+rVV10": -0.62, "optB88-vdW": -0.54, "RPBE": 0.65, "range": "1.27 eV, 213% of their mean size (0.08 eV without RPBE)", "signs": "differ, but only by RPBE's"}, "clean": {"rev-vdW-DF2": -1.06, "r²SCAN+rVV10": -1.17, "optB88-vdW": -1.0, "RPBE": -0.12}}, "rise_from_the_clean_face_eV": {"rev-vdW-DF2": 0.48, "r²SCAN+rVV10": 0.55, "optB88-vdW": 0.46, "RPBE": 0.77, "range": "0.31 eV, 55% of their mean size (0.09 eV without RPBE)", "signs": "agree"}, "in_rev-vdW-DF2": {"bonded": "Si to 1 Ni and 1 Si; H to 1 Si", "bonded_on_the_clean_face": "Si to 1 Ni and 1 Si; H to 1 Ni", "bonds_to_the_slab_Å": {"Si1–Ni(s)": [2.25], "Si1–Si(s)": [2.57], "H2–Si(s)": [1.73]}, "own_bonds_Å": {"Si1–H2": 1.65, "Si1–H3": 1.5, "Si1–Si4": 2.36, "Si4–H5": 1.49, "Si4–H6": 1.49, "Si4–Si7": 2.35, "Si7–H8": 1.49, "Si7–H9": 1.49, "Si7–H10": 1.49}, "bader_charge_e": 0.09, "bader_charges_e": {"Si1": 1.12, "Si4": 1.42, "Si7": 2.0}, "work_function_eV": {"the_layer_alone": 5.57, "with_it": 5.18}, "wavenumbers_cm-1": "44 57 77 95 112 137 188 260 338 402 441 471 486 516 631 657 726 738 841 881 917 918 1115 1492 2082 2144 2151 2156 2172 2179", "to_the_nearest_spectators_Å": ["H2–Cl(l) 2.63", "H3–Cl(l) 2.85", "H6–Cl(l) 2.94"], "structure_Å": "Si1 0.00 0.00 1.69; H2 1.04 -1.22 1.30; H3 1.08 1.01 1.97; Si4 -0.67 -1.00 3.72; H5 -1.72 -0.13 4.34; H6 -1.22 -2.35 3.43; Si7 1.24 -1.07 5.09; H8 2.19 -2.11 4.61; H9 0.83 -1.40 6.49; H10 1.90 0.26 5.08; Si(s) 0.50 -1.52 -0.31; Ni(s) -0.98 0.18 -0.33; Cl(l) 1.70 -3.70 1.87; Cl(l) 3.46 2.58 1.97; Cl(l) -3.32 -3.88 2.07"}, "run_times": ["a search for a fragment's layers with the learned potential PET-MAD (106 atoms): 2,197 s on 16 vCPUs (AMD EPYC).", "anneals by molecular dynamics, and relaxations with a learned potential, and not DFT (98 atoms): 112 s on one shared H100.", "relaxations with a learned potential, and not DFT, 2 runs (98 to 108 atoms): 1 s each on one shared H100.", "rev-vdW-DF2 relaxation of a slab in our DFT code, 8 runs (98 to 108 atoms): 70 to 199 s each on 16 vCPUs (AMD EPYC, Intel Xeon).", "rev-vdW-DF2 single point on a slab in our DFT code, with a search for lower electronic states, 4 runs (98 to 108 atoms): 77 to 470 s each on 16 vCPUs (AMD EPYC, Intel Xeon).", "a search for a fragment's poses with the learned potential PET-MAD (100 atoms): 625 s on 16 vCPUs (AMD EPYC).", "a search for a fragment's poses among spectators with the learned potential PET-MAD (108 atoms): 456 s on 16 vCPUs (AMD EPYC).", "r²SCAN+rVV10 single point on a slab in our DFT code, with a search for lower electronic states, 2 runs (98 to 108 atoms): 129 to 251 s each on 16 vCPUs (AMD EPYC, Intel Xeon).", "optB88-vdW single point on a slab in our DFT code, with a search for lower electronic states, 2 runs (98 to 108 atoms): 130 to 131 s each on 16 vCPUs (Intel Xeon).", "RPBE single point on a slab in our DFT code, with a search for lower electronic states, 2 runs (98 to 108 atoms): 56 to 84 s each on 16 vCPUs (AMD EPYC, Intel Xeon).", "rev-vdW-DF2 force constants of an adsorbate by finite differences in our DFT code, 2 runs (108 atoms): 610 to 915 s each on 16 vCPUs (AMD EPYC, Intel Xeon)."]}